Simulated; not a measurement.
{"formula": "BaZnMnSe3", "space_group": "Cmcm", "property": "lattice thermal conductivity", "of": {"temperature_K": 600}, "method": {"name": "the phonons' Boltzmann equation with three-phonon, four-phonon and isotope scattering but none by spins, and wave-like tunnelling between branches, on forces from r²SCAN+rVV10", "program": "The DFT code, phono3py 4.13 and FourPhonon 1.3, with our own scripts for the force constants", "known_error": "In our tests near 300 K, some in PBEsol, crystals that were too anharmonic for this method or had imaginary modes came out at 0.3 to 4 times the measured value."}, "notes": ["The crystal is taken as perfectly ordered, and any mixing of its elements on one kind of site, as in a solid solution, would usually lower the conductivity, and greatly if their masses differ widely.", "The forces are those of the antiferromagnetic state that was calculated, at 0 K. Heat that the spins carry is left out, and so is their scattering of phonons. That scattering would lower the lattice's part, above all where the spins are disordered. In our test at 300 K, MnF₂, MnO and MnTe, and NiO and Fe₂O₃ with a U, came out at 0.7 to 1.4 times their measured conductivities, but Cr₂O₃ at 3.4 times.", "An element's sites are numbered in the order in which the structure lists them.", "Wavevectors q are in the reciprocal axes of the conventional cell.", "The remaining notes are on the crystal's structure and ground state.", "Without a U, the gap in r²SCAN+rVV10 of a compound with moments on an open d shell can be several times too narrow.", "r²SCAN+rVV10 can choose the wrong magnetic order, or give one to a crystal that really has none."], "caution": "Some of these results are doubtful; see the notes after them.", "structure": {"cell": {"a": 4.112, "b": 13.949, "c": 10.289}, "sites": [["Ba", "4c", 0, 0.2488, 0.25], ["Zn", "4c", 0, 0.5322, 0.25], ["Mn", "4a", 0, 0, 0], ["Se", "4c", 0, 0.9322, 0.25], ["Se", "8f", 0, 0.371, 0.5547]], "relaxed_in": "r²SCAN+rVV10", "starting_structure": "a calculated one from the Open Quantum Materials Database"}, "values": {"conductivity_W_per_m_K": null}, "ground_state": {"method": "r²SCAN+rVV10", "program": "dft", "energy_above_hull_meV_per_atom": 48, "magnetic_order": "antiferromagnetic"}, "notes_on_the_results": {"notes": ["The conductivity isn't settled, since in displacements as large as thermal motion's at 600 K the cubic forces are 32.7% of the harmonic ones, and we trust force constants of the lattice at rest only up to 30%. The fitted force constants give no imaginary phonon.", "Its phonons' widths are on average 10.6% of their frequencies, where we trust this perturbation theory only up to 8%. Without four-phonon scattering, whose calculated rates are unsure once they are so high, the mean width would be 6.8%. The solution itself came to 0.66 W/(m K), as a mean over directions. That and the figures below may be far off, and count as no values. In our tests, crystals that were too anharmonic mostly came out at 0.4 to 0.9 times their measured conductivities, but CuI at 4 times. The force constants were fitted to the forces in 58 randomly displaced supercells, with Born charges found by perturbation theory with PBEsol+U, on the crystal as relaxed in that, with a U of 3.9 eV on Mn.", "By direction, the solution came to 0.90 W/(m K) along a, 0.59 along b and 0.50 along c.", "The heat capacity is 1.67 MJ/(m³ K). In displacements as large as classical thermal motion's, the cubic forces are 33% of the harmonic ones. The strongest bonds set that figure, which says little of a loosely held atom. Over all the modes, most of which carry little heat, the phonons' widths are on average 10.6% of their frequencies, and would be 6.8% without four-phonon scattering. Four-phonon collisions make 21% of the scattering of those that carry the heat.", "Half of the heat is carried by phonons below 47 cm⁻¹, and nine tenths below 115, in a spectrum that reaches 242. Half is carried by free paths of over 3.3 nm, in modes that hold 1.5% of the heat capacity. Half is carried by phonons that are faster than 1.7 km/s, and half by those that live longer than 1.9 ps. These medians follow whichever modes still carry the heat, so more scattering can raise them.", "By frequency, in steps of 20 cm⁻¹ from zero, the shares of the heat are 20, 25, 16, 15, 8, 7, 3, 1 and 0%, with 5% above 180. By branch, counted from the lowest at each wavevector, the first 6 carry 14, 18, 21, 7, 5 and 5%, and the other 30 together 30%.", "These are the 8 modes with the largest shares of the heat on this mesh of 750 wavevectors, each with its number of equivalent wavevectors, its frequency, speed and lifetime, and their joint share: branch 3 at q = (0, 1/5, 0), ×2, 18 cm⁻¹, 3.7 km/s, 34 ps, 5.6%; branch 2 at q = (1/15, 1/5, 0), ×4, 15 cm⁻¹, 2.0 km/s, 30 ps, 3.1%; branch 3 at q = (1/15, 0, 0), ×2, 23 cm⁻¹, 4.1 km/s, 11 ps, 2.7%; branch 1 at q = (1/15, 1/5, 1/5), ×8, 19 cm⁻¹, 1.9 km/s, 8.4 ps, 1.5%; branch 3 at q = (1/15, 1/5, 0), ×4, 30 cm⁻¹, 4.0 km/s, 3.6 ps, 1.5%; branch 1 at q = (0, 1/5, 1/5), ×4, 16 cm⁻¹, 2.0 km/s, 11 ps, 1.3%; branch 1 at q = (1/15, 0, 0), ×2, 12 cm⁻¹, 2.1 km/s, 18 ps, 1.2%; branch 3 at q = (1/15, 1/5, 1/5), ×8, 35 cm⁻¹, 3.2 km/s, 2.3 ps, 1.2%. The modes nearest Γ also stand for the longer waves that the mesh misses, so their shares, and those of the lowest frequencies, depend on the mesh. The four-phonon rates are sampled at random, so the lifetime and share of a mode that is scattered mostly that way can be far off.", "It would be 22% higher without four-phonon scattering, the same with one isotope of each element, and the same by relaxation times. Tunnelling between modes gives 33% of it, or 0.22 W/(m K), which is left out of the shares of the heat above. Our own correction for the longest sound waves, which phono3py's mesh samples poorly, gives 7% of the conductivity. In grains of 100 nm, whose walls scatter every phonon, it is 0.61 W/(m K), or 92% as much. That includes 0.22 W/(m K) of tunnelling, which was calculated again with the walls' scattering added to the modes' widths. Of the heat in those grains, tunnelling aside, half is carried below 52 cm⁻¹ and nine tenths below 121, and the lowest three branches carry 48%. With tunnelling, the conductivity within such a grain is 0.84 W/(m K) along a, 0.51 along b and 0.48 along c. Tunnelling isn't calculated again for the mean values without four-phonon scattering and with one isotope of each element, but is held at 0.22 W/(m K).", "By the fitted force constants, the lowest optical mode at Γ is 45 cm⁻¹, with 41% of its kinetic energy on Se (30% on Se2 and 11% on Se1), 36% on Ba and 17% on Mn; and the lowest mode of the waves that double the cell, at q = (0, 0, 1/2), is 25 cm⁻¹, moving the atoms mostly along b, with 45% of its kinetic energy on Se (31% on Se2 and 14% on Se1) and 35% on Ba. Under 40 cm⁻¹ the fit can be off by tens of cm⁻¹, and can hide a weak instability. A mode can be low because its atoms are heavy, so these shares needn't show which atom is held most loosely.", "At 600 K its phonons are strongly damped. Heat then also shifts their frequencies, which is left out, and can change the value by a third or more.", "A separate calculation of its harmonic spectrum, by frozen waves, found no imaginary mode at its own wavevectors."]}, "run_times": {"this_property": ["Drawing of randomly displaced supercells: 2 s on 4 vCPUs (Intel Xeon).", "r²SCAN+rVV10 single point, 62 runs (spin-polarised): from 27 s (72 atoms, 4 k-points) to 3.5 min (120 atoms, 12 k-points) on 16 vCPUs, summing to 76 min.", "PBEsol+U single point (24 atoms, 20 k-points, spin-polarised): 47 s on 4 vCPUs (Intel Xeon).", "PBEsol+U single point (24 atoms, 72 k-points, spin-polarised): 13 s on 16 vCPUs (AMD EPYC).", "PBEsol+U relaxation (24 atoms, 20 k-points, spin-polarised, 6 steps): 17 s on 16 vCPUs (AMD EPYC).", "PBEsol+U single point with band energies, 2 runs (24 atoms, 72 k-points, spin-polarised): 15 s (bands at 4 k-points) and 22 s (bands at 36 k-points) on 16 vCPUs (AMD EPYC).", "PBEsol+U DFPT permittivity and Born charges with their ground state (24 atoms, 32 k-points, further k-points of its own for the field's response, spin-polarised): 3.3 min on 16 vCPUs (AMD EPYC).", "phono3py and FourPhonon, phonon Boltzmann transport with three-phonon scattering and randomly sampled four-phonon processes, after a fit of force constants to given forces (12 atoms, 750 three-phonon q-points): 4.5 min on 16 vCPUs (AMD EPYC).", "Together these used 23 vCPU-hours."]}}